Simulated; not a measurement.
{"formula": "MgCr2O4", "space_group": "Cmcm", "property": "the elastic constants, and the bulk, shear and Young's moduli", "method": {"name": "small strains, starting from the crystal as relaxed in vdW-DF-cx", "program": "VASP 6.6.1", "run_in": "vdW-DF-cx", "as_run": ["VASP strained the relaxed crystal, in vdW-DF-cx."], "in_general": "The cell is strained slightly along each independent direction, its atoms are relaxed, and the elastic constants are read from the stresses, in the ground state's own method and magnetic order. The moduli are Hill's means for a dense polycrystal at 0 K. They say how a perfect crystal gives at first, and nothing of when it yields or breaks. Our DFT code, VASP or ABINIT gives the forces and stresses, and our own scripts fit the constants to them. Outside our DFT code they also relax the atoms, and they correct VASP's stress for its cutoff."}, "notes": ["VASP strained the relaxed crystal, in vdW-DF-cx."], "structure": {"cell": {"a": 2.8, "b": 9.531, "c": 9.684}, "sites": [["Mg", "4c", 0, 0.1127, 0.25], ["Cr", "8f", 0, 0.3665, 0.0721], ["O", "4a", 0, 0, 0], ["O", "4c", 0, 0.4595, 0.25], ["O", "8f", 0, 0.2732, 0.6148]], "relaxed_in": "vdW-DF-cx", "starting_structure": "a calculated one from the Materials Project"}, "values": {"bulk_modulus_in_GPa": 195, "shear_modulus_in_GPa": 102, "Young's_modulus_in_GPa": 261}, "notes_on_the_results": {"notes": ["Elastic constants in GPa (atoms relaxed under strains of about 1%, x along a and y in the plane of a and b, averaged over magnetic domains): C₁₁ = 348, C₁₂ = 118, C₁₃ = 75.0, C₂₂ = 361, C₂₃ = 148, C₃₃ = 374, C₄₄ = 120, C₅₅ = 50.7, C₆₆ = 127.", "A polycrystal, by Hill's mean: bulk modulus 195 GPa, shear modulus 102 GPa, Young's modulus 261 GPa, Poisson's ratio 0.28."]}, "run_times": {"this_calculation": ["The learned potential PET-OMat, finite-difference Hessian to precondition DFT's relaxation, 9 runs (28 atoms): 9 to 20 s each on 4 vCPUs, summing to 2.2 min.", "VASP, vdW-DF-cx relaxation in a fixed cell for the elastic constants, 9 runs (28 atoms, 90 k-points, spin-polarised): from 9.6 min (2 steps) to 36 min (4 steps) on 32 vCPUs, summing to 3.2 h.", "Together these used 102 vCPU-hours."]}}